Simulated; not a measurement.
{"formula": "BaFeP2O7", "space_group": "P2_1/c", "property": "magnetic ground state among collinear orders", "method": {"name": "r²SCAN+U (U = 2.5 eV on Fe)", "program": "dft", "known_error": "On oxides and halides with a U in our tests, it told rightly whether a magnet has a net moment or is an antiferromagnet in 158 of 184, missed measured ordered moments by 0.3 μB on average, and gave an order to 10 of 11 that really have none. Its competing phases and elements may have used any of our builds. Put on one zero, their energies agreed within 0.13 meV per atom in nine of ten, but about one magnetic run in fifty ended in another state."}, "notes": ["The moments are spins alone, and a site's is that within a sphere whose radius is about 0.4 of its atom's shortest bond.", "A label such as O6 counts that element's sites, in the structure's order.", "In our tests on oxides, the gap in r²SCAN with a U missed measured ones by 0.5 eV on average, and was about as often too wide as too narrow."], "caution": "Some of these results are doubtful; see the notes after them.", "structure": {"cell": {"a": 5.584, "b": 8.425, "c": 13.915, "beta": 112.37}, "sites": [["Ba", "4e", 0.0625, 0.1409, 0.2827], ["Fe", "4e", 0.4227, 0.1576, 0.6081], ["P", "4e", 0.2029, 0.6898, 0.0154], ["P", "4e", 0.4161, 0.5488, 0.6594], ["O", "4e", 0.0643, 0.1667, 0.4817], ["O", "4e", 0.2116, 0.6722, 0.9077], ["O", "4e", 0.2835, 0.6279, 0.546], ["O", "4e", 0.2962, 0.0776, 0.8038], ["O", "4e", 0.2971, 0.6261, 0.7305], ["O", "4e", 0.3416, 0.1257, 0.1456], ["O", "4e", 0.406, 0.5869, 0.0973]], "relaxed_in": "r²SCAN+U (U = 2.5 eV on Fe)", "starting_structure": "a guess, made by putting other elements into another crystal's structure, and relaxing or resizing it with learned potentials"}, "values": {"magnetic_order": "antiferromagnetic", "kind_of_order_is_decided_in_this_method": true, "net_moment_μB_per_formula_unit": 0.0, "site_moments_μB": {"Fe": [3.41, -3.41], "O6": [0.03, -0.03]}, "list_of_orders": [{"order": "the ground state's order (spins opposed in all of the Fe–Fe pairs at 4.34 Å, all at 5.25 Å, none at 5.58 Å and all at 5.61 Å)", "energy_meV_per_magnetic_atom": -1.5}, {"order": "spins opposed in all of the Fe–Fe pairs at 4.34 Å, all at 5.25 Å, none at 5.58 Å and half at 5.61 Å", "energy_meV_per_magnetic_atom": -1.1}, {"order": "spins opposed in none of the Fe–Fe pairs at 4.34 Å, all at 5.25 Å, all at 5.58 Å and all at 5.61 Å", "energy_meV_per_magnetic_atom": -1.0}, {"order": "spins opposed in all of the Fe–Fe pairs at 4.34 Å, all at 5.25 Å, none at 5.58 Å and none at 5.61 Å", "energy_meV_per_magnetic_atom": -0.8}, {"order": "parallel spins", "energy_meV_per_magnetic_atom": 0}]}, "ground_state": {"method": "r²SCAN+U", "program": "dft", "energy_above_hull_meV_per_atom": 0}, "notes_on_the_results": {"notes": ["By their coarse meshes of k-points, the list's energies can be several meV off.", "Spins are opposed in all of the Fe–Fe pairs at 4.34 Å and in all at 5.25 Å. The spins form alternating (001) layers, 2.8 to 3.7 Å apart.", "This is the lowest state found from 14 collinear starts. The list's distances and energies, per Fe, are from rougher runs with fewer k-points, on the structure relaxed from parallel spins. With the full k-points, and relaxed only where that promised a gain, this state lies 1.5 meV per Fe below parallel spins. Relaxing this order promised next to no gain, so its structure is the one to which the parallel start relaxed. The list leaves out further states, from −0.7 up.", "The electrons with a U may settle in several states, and this is the lowest that a search found in this cell."]}}